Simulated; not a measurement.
{"formula": "SrCa3Sn2", "space_group": "Pmc2_1", "property": "surface energy and band edges", "of": {"face": "(0 1 0)", "termination": "Sr, with Sn at 0.74 Å beneath it as cut"}, "method": {"name": "r²SCAN on a slab, with HSE06 for the band edges that are marked so", "program": "dft", "known_error": "In our tests on ten faces, ionisation energies were on average 0.4 eV off in HSE06 and 0.8 in r²SCAN, and up to 1.1 and 1.7 too low (MgO), and seven faces' affinities 0.3 and 0.4 eV off on average, and up to 0.9 and 1.2; the surface energy is untested."}, "notes": ["The band edges are the crystal's own, and leave out the face's states in the gap.", "The slab is bare and stoichiometric. A learned potential (PET-OMat) chose its cut and starting positions, from which r²SCAN relaxed it, with its middle held. A reconstruction may have been missed.", "The values leave out spin–orbit coupling."], "structure": {"cell": {"a": 5.112, "b": 9.569, "c": 8.234}, "sites": [["Sr", "2a", 0, 0.0662, 0], ["Ca", "2a", 0, 0.3252, 0.3697], ["Ca", "2b", 0.5, 0.1828, 0.6722], ["Ca", "2b", 0.5, 0.4293, 0.0441], ["Sn", "2a", 0, 0.3606, 0.7614], ["Sn", "2b", 0.5, 0.144, 0.2793]], "relaxed_in": "r²SCAN", "starting_structure": "a calculated one from the Alexandria database", "slab": {"atoms": 36, "thickness_A": 28.7, "surface_cell": {"a": 5.11, "b": 8.23, "gamma": 90.0}}}, "values": {"surface_energy_J_per_m2": 0.68, "ionisation_energy_eV": 2.47, "electron_affinity_eV": 1.96, "ionisation_energy_hse06_eV": 2.51, "electron_affinity_hse06_eV": 1.92, "gap_at_face_eV": 0.34, "empty_surface_states_below_conduction_bottom_eV": 0.17, "tensile_surface_stress_averaged_over_directions_N_per_m": -0.2, "outer_atoms_move_out_from_slab_middle_A": {"Sr": -0.15}}, "ground_state": {"method": "r²SCAN", "program": "dft", "energy_above_hull_meV_per_atom": 6, "magnetic_order": "none"}, "notes_on_the_results": {"notes": ["The cut breaks 9.5 Sr–Sn (3.73 Å) and 4.8 Ca–Sn (3.25 Å) bonds per nm², besides 14.3 Sr–Ca (3.77 to 3.90 Å) and 4.8 Sr–Sr (4.31 Å) contacts, for the two new faces together.", "Another cut of this face gives 0.67 J/m².", "The remaining notes are on the crystal's structure and ground state.", "At its size, the gap in r²SCAN is typically 20 to 40% too narrow, by our tests, and can be under half the real one."]}, "run_times": {"this_property": ["The learned potential PET-OMat, first guess at the structure, which DFT may not use (12 atoms): 12 s on 4 vCPUs (Intel Xeon).", "The learned potential PET-OMat, screening and relaxations of candidate slabs, 3 runs (at most 128 atoms): from 35 s (1 face) to 3.9 min (13 faces) on 16 vCPUs (Intel Xeon), summing to 5.7 min.", "r²SCAN relaxation in a fixed cell, 11 runs (cell with vacuum): from 40 s (24 atoms, 15 k-points, 5 steps) to 1.8 min (36 atoms, 24 k-points, 4 steps) on 16 vCPUs (Intel Xeon), summing to 12 min.", "r²SCAN single point, 20 runs: from 19 s (24 atoms, 45 k-points) to 6.3 min (72 atoms, 36 k-points, cell with vacuum) on 16 vCPUs (Intel Xeon), summing to 30 min.", "r²SCAN single point, 8 runs: from 36 s (12 atoms, 90 k-points) to 79 s (24 atoms, 8 k-points, cell with vacuum) on 4 vCPUs (Intel Xeon), summing to 7.4 min.", "r²SCAN single point with band energies, 5 runs (36 atoms, cell with vacuum): from 95 s (18 k-points, bands at 18 k-points) to 2.2 min (55 k-points, bands at 18 k-points) on 16 vCPUs (Intel Xeon), summing to 9.2 min.", "r²SCAN single point with band energies (12 atoms, 54 k-points, bands at 1 k-point): 26 s on 4 vCPUs (Intel Xeon).", "HSE06 single point with band energies (12 atoms, 54 k-points, bands at 3 k-points): 35 s on 32 vCPUs (Intel Xeon).", "HSE06 single point, 5 runs (24 atoms, 8 k-points, cell with vacuum): 1.7 to 4.2 min each on 16 vCPUs (Intel Xeon), summing to 14 min.", "Together these used 20 vCPU-hours.", "These runs were for 6 cuts of its faces together."]}}